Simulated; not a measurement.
{"formula": "ZnNi4O8", "space_group": "R-3m", "property": "altermagnetism and spin splitting", "method": {"name": "r²SCAN+U (U = 2.4 eV on Ni)", "program": "dft", "known_error": "Its classing of a given order agreed with a second analysis for all 137 antiferromagnets in our tests, so it is as sure as the calculated order and structure."}, "notes": ["These values belong to the calculated collinear order, which may well not be the real one, and another order would have others.", "The remaining notes are on the crystal's structure and ground state.", "In our tests on oxides of divalent Mn or Ni, the gap in r²SCAN with a U was mostly too narrow, by up to 1.8 eV.", "r²SCAN+U can choose the wrong magnetic order, or give one to a crystal that really has none."], "structure": {"cell": {"a": 5.654, "c": 14.817}, "sites": [["Zn", "3a", 0, 0, 0], ["Ni", "3b", 0, 0, 0.5], ["Ni", "9d", 0.5, 0, 0.5], ["O", "6c", 0, 0, 0.2305], ["O", "18h", 0.1539, 0.8461, 0.099]], "relaxed_in": "r²SCAN+U (U = 2.4 eV on Ni)", "starting_structure": "a calculated one from the Alexandria database"}, "values": {"is_altermagnet": false, "largest_spin_moment_within_a_sphere_μB": 1.68}, "ground_state": {"method": "r²SCAN+U", "program": "dft", "energy_above_hull_meV_per_atom": 89, "magnetic_order": "antiferromagnetic"}, "notes_on_the_results": {"notes": ["In the calculated order, spins are opposed in 2/3 of the Ni1–Ni1 pairs at 5.65 Å and in 2/3 at 5.92 Å. An element's sites are numbered as they come in the structure. The real crystal's pattern can be another.", "It isn't an altermagnet, since a translation takes one spin's atoms to the other's, which makes the two spins' bands the same at every k-point. None of the orders that were searched is one."]}}